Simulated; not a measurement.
{"formula": "C20H16Br2", "space_group": "P-1", "property": "refractive index and optical absorption", "method": {"name": "r²SCAN+rVV10 by independent particles, moved to HSE06's gap, without excitons, local fields, phonons or spin–orbit coupling", "program": "dft", "known_error": "In our tests on three crystals of molecules or rare-gas atoms the refractive index was 6 to 9% too high, partly because their relaxed cells are denser than the measured ones."}, "notes": ["Local fields, which are strong in a molecule or a molecular ion, would lower the index most along its bonds, and can halve the birefringence.", "The onsets rest on HSE06's gap, which is too narrow in such crystals, and leave out excitons, which lower a real edge and so take back much of that error, or reverse it. In our two tests, that gap lay 0.3 and 0.4 eV above the measured edge of absorption.", "The remaining notes are on the crystal's structure and ground state.", "In a crystal of molecules, the gap in r²SCAN+rVV10 was typically 35 to 45% narrower than by G₀W₀ in our tests."], "values": {"refractive_index_at_long_wavelengths": 1.88, "electronic_permittivity": 3.54, "refractive_index_at_589_nm": 1.95, "refractive_index_at_589_nm_by_polarisation": {"at 17° from a": 1.68, "at 42° from c": 2.04, "at 39° from b": 2.1}, "birefringence_at_long_wavelengths": 0.353, "birefringence_at_589_nm": 0.421, "abbe_number": 17, "onset_of_direct_absorption_at_1_per_μm_eV": 4.07, "onset_above_band_gap_eV": 0.18, "onset_of_direct_absorption_at_10_per_μm_eV": 4.09, "direct_absorption_at_589_nm_per_μm": 0, "efficiency_of_an_ideal_solar_cell_0.5_μm_thick_by_direct_absorption_percent": 0.0}, "structure": {"cell": {"a": 4.231, "b": 7.487, "c": 12.464, "alpha": 94.97, "beta": 98.7, "gamma": 95.92}, "sites": [["C", "2i", -0.0026, 0.315, 0.4816], ["C", "2i", 0.0329, 0.6094, 0.4143], ["C", "2i", 0.0303, 0.422, 0.3976], ["C", "2i", 0.0524, 0.1844, 0.8553], ["C", "2i", 0.0751, 0.7276, 0.3273], ["C", "2i", 0.1091, 0.3032, 0.778], ["C", "2i", 0.1821, 0.9628, 0.169], ["C", "2i", 0.3064, 0.8796, 0.3511], ["C", "2i", 0.3614, 0.9959, 0.2734], ["C", "2i", 0.3748, 0.4522, 0.8095], ["H", "2i", 0.0013, 0.1703, 0.4665], ["H", "2i", 0.0589, 0.3588, 0.3185], ["H", "2i", 0.1991, 0.21, 0.9356], ["H", "2i", 0.227, 0.0521, 0.1077], ["H", "2i", 0.4528, 0.9011, 0.4314], ["H", "2i", 0.4558, 0.5134, 0.7412], ["H", "2i", 0.4244, 0.5859, 0.1356], ["H", "2i", 0.4517, 0.8904, 0.707], ["Br", "2i", 0.2372, 0.6568, 0.899]], "relaxed_in": "r²SCAN+rVV10", "starting_structure": "a measured one from the Crystallography Open Database"}, "ground_state": {"method": "r²SCAN+rVV10", "program": "dft", "energy_above_hull_meV_per_atom": 137, "magnetic_order": "none"}, "notes_on_the_results": {"notes": ["Every transition is moved up by 0.71 eV, which makes the least direct gap 4.07 eV, as in HSE06. The band gap in HSE06 is 3.89 eV, and without phonons nothing is absorbed between the two.", "The transition across r²SCAN+rVV10's least direct gap, at Γ, is allowed: its Kane energy 2|p|²/m is 1.03 eV, as a mean over polarisations.", "Some polarisation reaches 1 per μm at 4.07 eV, and at 4.34 eV all of them do, a spread of 0.27 eV. The first polarisation lies at 12° from c and the last at 30° from a, 86° apart.", "Up to 11 eV, the mean ε₂, smoothed by 0.1 eV, has peaks of 3.7 at 5.2 eV and 3.7 at 6.0 eV."]}, "run_times": {"this_property": ["HSE06 single point with band energies (38 atoms, 20 k-points, bands at 8 k-points): 23 s on 16 vCPUs (AMD EPYC).", "r²SCAN+rVV10 single point with independent-particle optics (38 atoms, 48 k-points, 12-point k-mesh for the optics, 148 bands, k·p interpolation between the k-points): 29 s on 16 vCPUs (AMD EPYC).", "r²SCAN+rVV10 single point with independent-particle optics (38 atoms, 48 k-points, 1 k-point for the optics, 54 empty bands): 22 s on 16 vCPUs (AMD EPYC).", "Together these used 20 vCPU-minutes."]}}